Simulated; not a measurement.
{"material": "amorphous La₀.₈Hf₀.₂O₁.₆ on GaN", "family": "amorphous insulators on GaN and silicon carbide", "design": {"channel": "GaN", "host": "La", "guest": "Hf", "share": 0.2, "nitrogen": 0}, "what": "one periodic stack of partly crystallised La₀.₈Hf₀.₂O₁.₆ and GaN(0001), with two interfaces", "formula": "Ga120Hf7La28H18N120O65", "method": "Quenched from the melt with the learned potential PET-MAD, and partly relaxed in r²SCAN with the channel's inner planes held. The barriers use this stack's line-up, HSE06 edges for the channel, and dielectric-dependent PBE0 edges for the vibrating glass. The channel is two mirrored halves, whose backs are capped with hydrogen and face each other across a gap.", "check_against_measurements": {"summary": "Barriers for holes were compared with 18 photoemission values from three groups, mostly of simple oxides on GaN. A change of insulator within one group's values was 0.63 eV off, against 1.03 eV for predicting no change, but among the metal oxides alone it was hardly better than predicting no change. Barriers for electrons failed the same check (1.6 eV off, no better than no change), and oxynitrides, the interface's own dipole and the other properties are unchecked.", "properties": {"barrier for holes": {"bar": "missed, with an error in a change of 0.63 eV, where 0.5 was allowed and predicting no change gives 1.03", "least_change_taken_as_resolved": "0.65 eV"}}, "failed": {"barrier for electrons": "an error in a change of 1.63 eV, against a bar of 0.50 and 1.60 for predicting no change"}}, "known_limit": "Against 12 measured cases on GaN and SiC, ten of this method's conduction edges were within about 0.8 eV, as often high as low. MgO's was about 3 eV too low, and that of an oxide of Al and Ti 1.5 eV too high. So a change in the barrier for electrons between insulators was no better than predicting none.", "caveats": ["By our own rule, a cell is partly crystallised if its cations' strongest Bragg peak is over half a perfect crystal's. Glassy ones have 0.15 to 0.4 of it, and some lie between.", "The hybrid's gaps of these glasses can miss those of real films by about 2 eV either way. Silica's is 9.9 eV against a measured 8.9 (Afanas'ev and Stesmans, 2000), and MgO's barriers on GaN are 2.3 eV for holes and 0.1 for electrons, against a measured 1.2 and 2.8 (Supardan and colleagues, 2019)."], "against_photoemission": "This very pair wasn't compared. In the check's La₂O₃ on GaN, the barrier for holes is 0.97 eV below one group's measured value. This design may miss by another amount.", "quench_ps": 13.8, "partly_crystallised": true, "strongest_bragg_peak_of_the_cations": 0.641, "barriers_ev": {"electrons": 2.168, "holes": 0.044}, "r2scan_gap_at_one_k_point_ev": 1.99, "largest_force_left_ev_angstrom": 0.098, "structure_from_learned_potential": {"lattice_angstrom": [[9.567, 5.524, 0.0], [-9.567, 5.524, 0.0], [0.0, 0.0, 46.523]], "sites_fractional": [["Ga", 0.0018, 0.4954, 0.6063], ["Ga", 0.1662, 0.8367, 0.6055], ["Ga", 0.9975, 0.9993, 0.605], ["Ga", 0.1665, 0.3267, 0.6038], ["Ga", 0.3325, 0.6613, 0.5921], ["Ga", 0.3344, 0.1662, 0.6034], ["Ga", 0.5054, 0.5123, 0.6027], ["Ga", 0.6691, 0.832, 0.5934], ["Ga", 0.4925, 0.9895, 0.6053], ["Ga", 0.6646, 0.3369, 0.6044], ["Ga", 0.8397, 0.6672, 0.6028], ["Ga", 0.8192, 0.1592, 0.6038], ["N", 0.1662, 0.6662, 0.5904], ["N", 0.3327, 0.9966, 0.5897], ["N", 0.1648, 0.1617, 0.5893], ["N", 0.3309, 0.494, 0.5878], ["N", 0.5006, 0.8308, 0.5877], ["N", 0.5, 0.3405, 0.5901], ["N", 0.6742, 0.6681, 0.5872], ["N", 0.8334, 0.0014, 0.5884], ["N", 0.6552, 0.1629, 0.5902], ["N", 0.8378, 0.4982, 0.5902], ["N", 0.0023, 0.8356, 0.5897], ["N", 0.9958, 0.327, 0.5912], ["Ga", 0.1624, 0.6668, 0.5468], ["Ga", 0.333, 0.9996, 0.5479], ["Ga", 0.1666, 0.1655, 0.5476], ["Ga", 0.3328, 0.4956, 0.5456], ["Ga", 0.5008, 0.8362, 0.5447], ["Ga", 0.5001, 0.3333, 0.5478], ["Ga", 0.6678, 0.6644, 0.5455], ["Ga", 0.837, 0.0034, 0.5462], ["Ga", 0.6649, 0.1667, 0.548], ["Ga", 0.8337, 0.499, 0.5479], ["Ga", 0.0006, 0.8344, 0.5478], ["Ga", 0.9996, 0.3329, 0.5484], ["N", 0.0, 0.5, 0.5335], ["N", 0.1667, 0.8333, 0.5335], ["N", 0.0, 0.0, 0.5335], ["N", 0.1667, 0.3333, 0.5335], ["N", 0.3333, 0.6667, 0.5335], ["N", 0.3333, 0.1667, 0.5335], ["N", 0.5, 0.5, 0.5335], ["N", 0.6667, 0.8333, 0.5335], ["N", 0.5, 0.0, 0.5335], ["N", 0.6667, 0.3333, 0.5335], ["N", 0.8333, 0.6667, 0.5335], ["N", 0.8333, 0.1667, 0.5335], ["Ga", 0.0, 0.5, 0.4914], ["Ga", 0.1667, 0.8333, 0.4914], ["Ga", 0.0, 0.0, 0.4914], ["Ga", 0.1667, 0.3333, 0.4914], ["Ga", 0.3333, 0.6667, 0.4914], ["Ga", 0.3333, 0.1667, 0.4914], ["Ga", 0.5, 0.5, 0.4914], ["Ga", 0.6667, 0.8333, 0.4914], ["Ga", 0.5, 0.0, 0.4914], ["Ga", 0.6667, 0.3333, 0.4914], ["Ga", 0.8333, 0.6667, 0.4914], ["Ga", 0.8333, 0.1667, 0.4914], ["N", 0.1667, 0.6667, 0.4777], ["N", 0.3333, 1.0, 0.4777], ["N", 0.1667, 0.1667, 0.4777], ["N", 0.3333, 0.5, 0.4777], ["N", 0.5, 0.8333, 0.4777], ["N", 0.5, 0.3333, 0.4777], ["N", 0.6667, 0.6667, 0.4777], ["N", 0.8333, 1.0, 0.4777], ["N", 0.6667, 0.1667, 0.4777], ["N", 0.8333, 0.5, 0.4777], ["N", 0.0, 0.8333, 0.4777], ["N", 1.0, 0.3333, 0.4777], ["Ga", 0.1667, 0.6667, 0.4356], ["Ga", 0.3333, 1.0, 0.4356], ["Ga", 0.1667, 0.1667, 0.4356], ["Ga", 0.3333, 0.5, 0.4356], ["Ga", 0.5, 0.8333, 0.4356], ["Ga", 0.5, 0.3333, 0.4356], ["Ga", 0.6667, 0.6667, 0.4356], ["Ga", 0.8333, 1.0, 0.4356], ["Ga", 0.6667, 0.1667, 0.4356], ["Ga", 0.8333, 0.5, 0.4356], ["Ga", 0.0, 0.8333, 0.4356], ["Ga", 1.0, 0.3333, 0.4356], ["N", 0.0, 0.5, 0.4219], ["N", 0.1667, 0.8333, 0.4219], ["N", 0.0, 0.0, 0.4219], ["N", 0.1667, 0.3333, 0.4219], ["N", 0.3333, 0.6667, 0.4219], ["N", 0.3333, 0.1667, 0.4219], ["N", 0.5, 0.5, 0.4219], ["N", 0.6667, 0.8333, 0.4219], ["N", 0.5, 0.0, 0.4219], ["N", 0.6667, 0.3333, 0.4219], ["N", 0.8333, 0.6667, 0.4219], ["N", 0.8333, 0.1667, 0.4219], ["Ga", 0.0, 0.5, 0.3798], ["Ga", 0.1667, 0.8333, 0.3798], ["Ga", 0.0, 0.0, 0.3798], ["Ga", 0.1667, 0.3333, 0.3798], ["Ga", 0.3333, 0.6667, 0.3798], ["Ga", 0.3333, 0.1667, 0.3798], ["Ga", 0.5, 0.5, 0.3798], ["Ga", 0.6667, 0.8333, 0.3798], ["Ga", 0.5, 0.0, 0.3798], ["Ga", 0.6667, 0.3333, 0.3798], ["Ga", 0.8333, 0.6667, 0.3798], ["Ga", 0.8333, 0.1667, 0.3798], ["N", 0.1667, 0.6667, 0.366], ["N", 0.3333, 1.0, 0.366], ["N", 0.1667, 0.1667, 0.366], ["N", 0.3333, 0.5, 0.366], ["N", 0.5, 0.8333, 0.366], ["N", 0.5, 0.3333, 0.366], ["N", 0.6667, 0.6667, 0.366], ["N", 0.8333, 1.0, 0.366], ["N", 0.6667, 0.1667, 0.366], ["N", 0.8333, 0.5, 0.366], ["N", 0.0, 0.8333, 0.366], ["N", 1.0, 0.3333, 0.366], ["H", 0.3333, 1.0, 0.3441], ["H", 0.1667, 0.1667, 0.3441], ["H", 0.3333, 0.5, 0.3441], ["H", 0.5, 0.8333, 0.3441], ["H", 0.6667, 0.6667, 0.3441], ["H", 0.6667, 0.1667, 0.3441], ["H", 0.8333, 0.5, 0.3441], ["H", 0.0, 0.8333, 0.3441], ["H", 1.0, 0.3333, 0.3441], ["Ga", 0.0052, 0.4983, 0.9986], ["Ga", 0.1816, 0.8345, 0.9985], ["Ga", 0.0071, 0.0014, 0.9996], ["Ga", 0.1713, 0.3306, 0.9982], ["Ga", 0.3379, 0.6642, 0.9977], ["Ga", 0.3371, 0.168, 0.001], ["Ga", 0.5026, 0.495, 0.9991], ["Ga", 0.6744, 0.8341, 0.9993], ["Ga", 0.5055, 0.0017, 0.0092], ["Ga", 0.669, 0.3316, 0.0024], ["Ga", 0.8366, 0.6655, 0.0084], ["Ga", 0.8397, 0.1643, 0.9999], ["N", 0.1721, 0.665, 0.0131], ["N", 0.3384, 0.0026, 0.0151], ["N", 0.17, 0.1658, 0.0143], ["N", 0.3379, 0.499, 0.0127], ["N", 0.5052, 0.8323, 0.0131], ["N", 0.5032, 0.3322, 0.0152], ["N", 0.6681, 0.6651, 0.0141], ["N", 0.8391, 0.9979, 0.0142], ["N", 0.6747, 0.1666, 0.0153], ["N", 0.8384, 0.4988, 0.0143], ["N", 0.0086, 0.8327, 0.0124], ["N", 0.0045, 0.3319, 0.0132], ["Ga", 0.1674, 0.6661, 0.0551], ["Ga", 0.3319, 0.0006, 0.0572], ["Ga", 0.167, 0.1676, 0.0559], ["Ga", 0.3332, 0.4993, 0.055], ["Ga", 0.4999, 0.8302, 0.0564], ["Ga", 0.4997, 0.3335, 0.0564], ["Ga", 0.6645, 0.666, 0.0566], ["Ga", 0.8343, 0.0, 0.0558], ["Ga", 0.6698, 0.1683, 0.0574], ["Ga", 0.8347, 0.4983, 0.0569], ["Ga", 0.0034, 0.8359, 0.0562], ["Ga", 0.0014, 0.3333, 0.0552], ["N", 0.0, 0.5, 0.0696], ["N", 0.1667, 0.8333, 0.0696], ["N", 0.0, 0.0, 0.0696], ["N", 0.1667, 0.3333, 0.0696], ["N", 0.3333, 0.6667, 0.0696], ["N", 0.3333, 0.1667, 0.0696], ["N", 0.5, 0.5, 0.0696], ["N", 0.6667, 0.8333, 0.0696], ["N", 0.5, 0.0, 0.0696], ["N", 0.6667, 0.3333, 0.0696], ["N", 0.8333, 0.6667, 0.0696], ["N", 0.8333, 0.1667, 0.0696], ["Ga", 0.0, 0.5, 0.1116], ["Ga", 0.1667, 0.8333, 0.1116], ["Ga", 0.0, 0.0, 0.1116], ["Ga", 0.1667, 0.3333, 0.1116], ["Ga", 0.3333, 0.6667, 0.1116], ["Ga", 0.3333, 0.1667, 0.1116], ["Ga", 0.5, 0.5, 0.1116], ["Ga", 0.6667, 0.8333, 0.1116], ["Ga", 0.5, 0.0, 0.1116], ["Ga", 0.6667, 0.3333, 0.1116], ["Ga", 0.8333, 0.6667, 0.1116], ["Ga", 0.8333, 0.1667, 0.1116], ["N", 0.1667, 0.6667, 0.1254], ["N", 0.3333, 1.0, 0.1254], ["N", 0.1667, 0.1667, 0.1254], ["N", 0.3333, 0.5, 0.1254], ["N", 0.5, 0.8333, 0.1254], ["N", 0.5, 0.3333, 0.1254], ["N", 0.6667, 0.6667, 0.1254], ["N", 0.8333, 1.0, 0.1254], ["N", 0.6667, 0.1667, 0.1254], ["N", 0.8333, 0.5, 0.1254], ["N", 0.0, 0.8333, 0.1254], ["N", 1.0, 0.3333, 0.1254], ["Ga", 0.1667, 0.6667, 0.1675], ["Ga", 0.3333, 1.0, 0.1675], ["Ga", 0.1667, 0.1667, 0.1675], ["Ga", 0.3333, 0.5, 0.1675], ["Ga", 0.5, 0.8333, 0.1675], ["Ga", 0.5, 0.3333, 0.1675], ["Ga", 0.6667, 0.6667, 0.1675], ["Ga", 0.8333, 1.0, 0.1675], ["Ga", 0.6667, 0.1667, 0.1675], ["Ga", 0.8333, 0.5, 0.1675], ["Ga", 0.0, 0.8333, 0.1675], ["Ga", 1.0, 0.3333, 0.1675], ["N", 0.0, 0.5, 0.1812], ["N", 0.1667, 0.8333, 0.1812], ["N", 0.0, 0.0, 0.1812], ["N", 0.1667, 0.3333, 0.1812], ["N", 0.3333, 0.6667, 0.1812], ["N", 0.3333, 0.1667, 0.1812], ["N", 0.5, 0.5, 0.1812], ["N", 0.6667, 0.8333, 0.1812], ["N", 0.5, 0.0, 0.1812], ["N", 0.6667, 0.3333, 0.1812], ["N", 0.8333, 0.6667, 0.1812], ["N", 0.8333, 0.1667, 0.1812], ["Ga", 0.0, 0.5, 0.2233], ["Ga", 0.1667, 0.8333, 0.2233], ["Ga", 0.0, 0.0, 0.2233], ["Ga", 0.1667, 0.3333, 0.2233], ["Ga", 0.3333, 0.6667, 0.2233], ["Ga", 0.3333, 0.1667, 0.2233], ["Ga", 0.5, 0.5, 0.2233], ["Ga", 0.6667, 0.8333, 0.2233], ["Ga", 0.5, 0.0, 0.2233], ["Ga", 0.6667, 0.3333, 0.2233], ["Ga", 0.8333, 0.6667, 0.2233], ["Ga", 0.8333, 0.1667, 0.2233], ["N", 0.1667, 0.6667, 0.2371], ["N", 0.3333, 1.0, 0.2371], ["N", 0.1667, 0.1667, 0.2371], ["N", 0.3333, 0.5, 0.2371], ["N", 0.5, 0.8333, 0.2371], ["N", 0.5, 0.3333, 0.2371], ["N", 0.6667, 0.6667, 0.2371], ["N", 0.8333, 1.0, 0.2371], ["N", 0.6667, 0.1667, 0.2371], ["N", 0.8333, 0.5, 0.2371], ["N", 0.0, 0.8333, 0.2371], ["N", 1.0, 0.3333, 0.2371], ["H", 0.3333, 1.0, 0.259], ["H", 0.1667, 0.1667, 0.259], ["H", 0.3333, 0.5, 0.259], ["H", 0.5, 0.8333, 0.259], ["H", 0.6667, 0.6667, 0.259], ["H", 0.6667, 0.1667, 0.259], ["H", 0.8333, 0.5, 0.259], ["H", 0.0, 0.8333, 0.259], ["H", 1.0, 0.3333, 0.259], ["O", 0.5822, 0.7529, 0.8329], ["O", 0.7787, 0.5419, 0.8107], ["La", 0.5921, 0.5744, 0.7414], ["La", 0.7174, 0.7567, 0.6676], ["O", 0.22, 0.9768, 0.7364], ["La", 0.7955, 0.2879, 0.9271], ["O", 0.3379, 0.1795, 0.9617], ["O", 0.0157, 0.7493, 0.7675], ["O", 0.7231, 0.7588, 0.7749], ["O", 0.2584, 0.747, 0.709], ["O", 0.5179, 0.5897, 0.6387], ["La", 0.8516, 0.5217, 0.674], ["O", 0.8264, 0.1416, 0.9607], ["O", 0.9745, 0.9992, 0.6441], ["La", 0.2733, 0.6988, 0.6611], ["O", 0.686, 0.9785, 0.9094], ["O", 0.6985, 0.8167, 0.714], ["O", 0.7954, 0.0776, 0.7474], ["O", 0.5542, 0.3104, 0.8526], ["O", 0.5244, 0.1483, 0.9179], ["La", 0.3941, 0.6941, 0.8006], ["Hf", 0.5155, 0.3117, 0.937], ["O", 0.4565, 0.9236, 0.8678], ["La", 0.9823, 0.9455, 0.8673], ["La", 0.1869, 0.6787, 0.8598], ["O", 0.9876, 0.5105, 0.8395], ["O", 0.9247, 0.8452, 0.8222], ["O", 0.2022, 0.0559, 0.8435], ["Hf", 0.6084, 0.8787, 0.8686], ["O", 0.9694, 0.4501, 0.9012], ["La", 0.433, 0.8807, 0.931], ["O", 0.2155, 0.7559, 0.8102], ["O", 0.1774, 0.0076, 0.9082], ["O", 0.503, 0.6981, 0.8935], ["O", 0.0306, 0.5063, 0.6461], ["La", 0.568, 0.1462, 0.6696], ["La", 0.5592, 0.9003, 0.7373], ["O", 0.6426, 0.5476, 0.6923], ["O", 0.795, 0.0077, 0.8506], ["O", 0.0188, 0.0088, 0.9601], ["La", 0.0541, 0.7822, 0.9262], ["O", 0.1642, 0.8251, 0.645], ["La", 0.7915, 0.0649, 0.8001], ["Hf", 0.404, 0.1803, 0.7375], ["O", 0.858, 0.8388, 0.914], ["O", 0.5299, 0.4842, 0.9607], ["La", 0.9265, 0.9628, 0.7387], ["O", 0.9734, 0.7788, 0.7016], ["La", 0.6392, 0.6525, 0.9238], ["La", 0.168, 0.4992, 0.9294], ["La", 0.8136, 0.51, 0.8664], ["O", 0.7022, 0.6389, 0.8609], ["La", 0.973, 0.2238, 0.6676], ["La", 0.4013, 0.3916, 0.6695], ["La", 0.2482, 0.3059, 0.7878], ["O", 0.2938, 0.551, 0.8437], ["La", 0.9942, 0.5417, 0.7928], ["O", 0.2332, 0.7292, 0.9104], ["Hf", 0.0968, 0.7599, 0.729], ["O", 0.664, 0.3506, 0.644], ["O", 0.3168, 0.5366, 0.6867], ["O", 0.8027, 0.2926, 0.6905], ["O", 0.8323, 0.6692, 0.6419], ["O", 0.3577, 0.6735, 0.9586], ["O", 0.3888, 0.1966, 0.6953], ["O", 0.2319, 0.8599, 0.9609], ["O", 0.0052, 0.537, 0.7329], ["O", 0.6946, 0.8326, 0.9605], ["Hf", 0.1826, 0.1647, 0.9327], ["O", 0.1759, 0.3221, 0.9587], ["O", 0.7756, 0.1214, 0.6419], ["O", 0.466, 0.929, 0.6435], ["O", 0.562, 0.9307, 0.7856], ["O", 0.0123, 0.1438, 0.9114], ["O", 0.347, 0.3473, 0.7419], ["O", 0.4924, 0.484, 0.8068], ["O", 0.3438, 0.1621, 0.6422], ["O", 0.4314, 0.6602, 0.7504], ["O", 0.6608, 0.3076, 0.9641], ["La", 0.1537, 0.9404, 0.7978], ["La", 0.154, 0.0049, 0.6731], ["O", 0.6837, 0.4606, 0.9142], ["O", 0.3613, 0.1631, 0.7828], ["O", 0.0386, 0.1097, 0.701], ["La", 0.7747, 0.2831, 0.7395], ["Hf", 0.8457, 0.9979, 0.9346], ["Hf", 0.7316, 0.6954, 0.815], ["O", 0.9976, 0.4902, 0.9596], ["O", 0.1755, 0.4705, 0.7798], ["O", 0.6047, 0.3531, 0.7504], ["O", 0.5407, 0.1045, 0.7252], ["La", 0.3878, 0.1072, 0.8742], ["O", 0.0405, 0.0912, 0.7814], ["O", 0.0117, 0.7404, 0.8779], ["O", 0.789, 0.2778, 0.7911], ["La", 0.4577, 0.5035, 0.858], ["La", 0.5904, 0.3164, 0.8031], ["La", 0.2179, 0.5121, 0.73], ["O", 0.3601, 0.3005, 0.9089], ["O", 0.185, 0.3256, 0.6427]]}, "structure_after_r2scan": {"lattice_angstrom": [[9.567, 5.524, 0.0], [-9.567, 5.524, 0.0], [0.0, 0.0, 46.523]], "sites_fractional": [["Ga", 0.9979, 0.4971, 0.6065], ["Ga", 0.1632, 0.8414, 0.6057], ["Ga", 0.9911, 0.9964, 0.6045], ["Ga", 0.1603, 0.3241, 0.6042], ["Ga", 0.3328, 0.6614, 0.5948], ["Ga", 0.3318, 0.1682, 0.6036], ["Ga", 0.5046, 0.5166, 0.6024], ["Ga", 0.6629, 0.8276, 0.5962], ["Ga", 0.4914, 0.9934, 0.6054], ["Ga", 0.6617, 0.3381, 0.6043], ["Ga", 0.8356, 0.6674, 0.6029], ["Ga", 0.817, 0.1586, 0.6032], ["N", 0.1662, 0.6686, 0.5913], ["N", 0.331, 0.9994, 0.5895], ["N", 0.1605, 0.1603, 0.5893], ["N", 0.3262, 0.4924, 0.588], ["N", 0.4979, 0.8322, 0.5881], ["N", 0.4971, 0.3426, 0.5899], ["N", 0.6723, 0.6684, 0.5864], ["N", 0.8269, 0.9981, 0.5882], ["N", 0.6534, 0.1648, 0.5898], ["N", 0.8351, 0.4991, 0.59], ["N", 0.9988, 0.8345, 0.5892], ["N", 0.9931, 0.3285, 0.5909], ["Ga", 0.1633, 0.6671, 0.5477], ["Ga", 0.3328, 0.0, 0.5481], ["Ga", 0.166, 0.1654, 0.5479], ["Ga", 0.3321, 0.4961, 0.5463], ["Ga", 0.5006, 0.8359, 0.5457], ["Ga", 0.4996, 0.3339, 0.5481], ["Ga", 0.668, 0.6655, 0.5456], ["Ga", 0.8351, 0.0017, 0.5467], ["Ga", 0.6644, 0.1668, 0.5481], ["Ga", 0.8334, 0.4993, 0.5482], ["Ga", 0.0001, 0.8341, 0.5479], ["Ga", 0.9992, 0.3331, 0.5486], ["N", 0.0, 0.5, 0.5335], ["N", 0.1667, 0.8333, 0.5335], ["N", 0.0, 0.0, 0.5335], ["N", 0.1667, 0.3333, 0.5335], ["N", 0.3333, 0.6667, 0.5335], ["N", 0.3333, 0.1667, 0.5335], ["N", 0.5, 0.5, 0.5335], ["N", 0.6667, 0.8333, 0.5335], ["N", 0.5, 0.0, 0.5335], ["N", 0.6667, 0.3333, 0.5335], ["N", 0.8333, 0.6667, 0.5335], ["N", 0.8333, 0.1667, 0.5335], ["Ga", 0.0, 0.5, 0.4914], ["Ga", 0.1667, 0.8333, 0.4914], ["Ga", 0.0, 0.0, 0.4914], ["Ga", 0.1667, 0.3333, 0.4914], ["Ga", 0.3333, 0.6667, 0.4914], ["Ga", 0.3333, 0.1667, 0.4914], ["Ga", 0.5, 0.5, 0.4914], ["Ga", 0.6667, 0.8333, 0.4914], ["Ga", 0.5, 0.0, 0.4914], ["Ga", 0.6667, 0.3333, 0.4914], ["Ga", 0.8333, 0.6667, 0.4914], ["Ga", 0.8333, 0.1667, 0.4914], ["N", 0.1667, 0.6667, 0.4777], ["N", 0.3333, 1.0, 0.4777], ["N", 0.1667, 0.1667, 0.4777], ["N", 0.3333, 0.5, 0.4777], ["N", 0.5, 0.8333, 0.4777], ["N", 0.5, 0.3333, 0.4777], ["N", 0.6667, 0.6667, 0.4777], ["N", 0.8333, 1.0, 0.4777], ["N", 0.6667, 0.1667, 0.4777], ["N", 0.8333, 0.5, 0.4777], ["N", 0.0, 0.8333, 0.4777], ["N", 1.0, 0.3333, 0.4777], ["Ga", 0.1667, 0.6667, 0.4356], ["Ga", 0.3333, 1.0, 0.4356], ["Ga", 0.1667, 0.1667, 0.4356], ["Ga", 0.3333, 0.5, 0.4356], ["Ga", 0.5, 0.8333, 0.4356], ["Ga", 0.5, 0.3333, 0.4356], ["Ga", 0.6667, 0.6667, 0.4356], ["Ga", 0.8333, 1.0, 0.4356], ["Ga", 0.6667, 0.1667, 0.4356], ["Ga", 0.8333, 0.5, 0.4356], ["Ga", 0.0, 0.8333, 0.4356], ["Ga", 1.0, 0.3333, 0.4356], ["N", 0.0, 0.5, 0.4219], ["N", 0.1667, 0.8333, 0.4219], ["N", 0.0, 0.0, 0.4219], ["N", 0.1667, 0.3333, 0.4219], ["N", 0.3333, 0.6667, 0.4219], ["N", 0.3333, 0.1667, 0.4219], ["N", 0.5, 0.5, 0.4219], ["N", 0.6667, 0.8333, 0.4219], ["N", 0.5, 0.0, 0.4219], ["N", 0.6667, 0.3333, 0.4219], ["N", 0.8333, 0.6667, 0.4219], ["N", 0.8333, 0.1667, 0.4219], ["Ga", 0.0, 0.5, 0.3798], ["Ga", 0.1667, 0.8333, 0.3798], ["Ga", 0.0, 0.0, 0.3798], ["Ga", 0.1667, 0.3333, 0.3798], ["Ga", 0.3333, 0.6667, 0.3798], ["Ga", 0.3333, 0.1667, 0.3798], ["Ga", 0.5, 0.5, 0.3798], ["Ga", 0.6667, 0.8333, 0.3798], ["Ga", 0.5, 0.0, 0.3798], ["Ga", 0.6667, 0.3333, 0.3798], ["Ga", 0.8333, 0.6667, 0.3798], ["Ga", 0.8333, 0.1667, 0.3798], ["N", 0.1667, 0.6667, 0.366], ["N", 0.3333, 1.0, 0.366], ["N", 0.1667, 0.1667, 0.366], ["N", 0.3333, 0.5, 0.366], ["N", 0.5, 0.8333, 0.366], ["N", 0.5, 0.3333, 0.366], ["N", 0.6667, 0.6667, 0.366], ["N", 0.8333, 1.0, 0.366], ["N", 0.6667, 0.1667, 0.366], ["N", 0.8333, 0.5, 0.366], ["N", 0.0, 0.8333, 0.366], ["N", 1.0, 0.3333, 0.366], ["H", 0.3333, 1.0, 0.3441], ["H", 0.1667, 0.1667, 0.3441], ["H", 0.3333, 0.5, 0.3441], ["H", 0.5, 0.8333, 0.3441], ["H", 0.6667, 0.6667, 0.3441], ["H", 0.6667, 0.1667, 0.3441], ["H", 0.8333, 0.5, 0.3441], ["H", 0.0, 0.8333, 0.3441], ["H", 1.0, 0.3333, 0.3441], ["Ga", 0.0046, 0.5013, 0.9979], ["Ga", 0.1787, 0.836, 0.9981], ["Ga", 0.005, 0.0035, 0.9998], ["Ga", 0.1693, 0.3324, 0.9975], ["Ga", 0.3391, 0.669, 0.9973], ["Ga", 0.3355, 0.1697, 0.0], ["Ga", 0.5011, 0.4973, 0.9985], ["Ga", 0.6735, 0.8347, 0.0004], ["Ga", 0.504, 0.0031, 0.0084], ["Ga", 0.6666, 0.3337, 0.0018], ["Ga", 0.8344, 0.6669, 0.0076], ["Ga", 0.8364, 0.1652, 0.9988], ["N", 0.1718, 0.6672, 0.013], ["N", 0.3373, 0.0045, 0.0149], ["N", 0.1694, 0.1683, 0.0141], ["N", 0.3362, 0.5012, 0.0124], ["N", 0.5051, 0.8349, 0.0137], ["N", 0.5011, 0.334, 0.0149], ["N", 0.6661, 0.6647, 0.0147], ["N", 0.8383, 0.0015, 0.0144], ["N", 0.673, 0.1688, 0.0149], ["N", 0.8374, 0.5006, 0.0141], ["N", 0.0063, 0.8342, 0.0127], ["N", 0.0021, 0.3333, 0.0126], ["Ga", 0.1674, 0.6662, 0.0547], ["Ga", 0.3319, 0.001, 0.0567], ["Ga", 0.1671, 0.1681, 0.0554], ["Ga", 0.333, 0.4995, 0.0545], ["Ga", 0.4998, 0.8308, 0.0562], ["Ga", 0.4993, 0.3336, 0.0559], ["Ga", 0.6643, 0.6656, 0.0566], ["Ga", 0.8344, 0.001, 0.0556], ["Ga", 0.6697, 0.1685, 0.0568], ["Ga", 0.8347, 0.4987, 0.0564], ["Ga", 0.0029, 0.8358, 0.0559], ["Ga", 0.0011, 0.3334, 0.0546], ["N", 0.0, 0.5, 0.0696], ["N", 0.1667, 0.8333, 0.0696], ["N", 0.0, 0.0, 0.0696], ["N", 0.1667, 0.3333, 0.0696], ["N", 0.3333, 0.6667, 0.0696], ["N", 0.3333, 0.1667, 0.0696], ["N", 0.5, 0.5, 0.0696], ["N", 0.6667, 0.8333, 0.0696], ["N", 0.5, 0.0, 0.0696], ["N", 0.6667, 0.3333, 0.0696], ["N", 0.8333, 0.6667, 0.0696], ["N", 0.8333, 0.1667, 0.0696], ["Ga", 0.0, 0.5, 0.1116], ["Ga", 0.1667, 0.8333, 0.1116], ["Ga", 0.0, 0.0, 0.1116], ["Ga", 0.1667, 0.3333, 0.1116], ["Ga", 0.3333, 0.6667, 0.1116], ["Ga", 0.3333, 0.1667, 0.1116], ["Ga", 0.5, 0.5, 0.1116], ["Ga", 0.6667, 0.8333, 0.1116], ["Ga", 0.5, 0.0, 0.1116], ["Ga", 0.6667, 0.3333, 0.1116], ["Ga", 0.8333, 0.6667, 0.1116], ["Ga", 0.8333, 0.1667, 0.1116], ["N", 0.1667, 0.6667, 0.1254], ["N", 0.3333, 1.0, 0.1254], ["N", 0.1667, 0.1667, 0.1254], ["N", 0.3333, 0.5, 0.1254], ["N", 0.5, 0.8333, 0.1254], ["N", 0.5, 0.3333, 0.1254], ["N", 0.6667, 0.6667, 0.1254], ["N", 0.8333, 1.0, 0.1254], ["N", 0.6667, 0.1667, 0.1254], ["N", 0.8333, 0.5, 0.1254], ["N", 0.0, 0.8333, 0.1254], ["N", 1.0, 0.3333, 0.1254], ["Ga", 0.1667, 0.6667, 0.1675], ["Ga", 0.3333, 1.0, 0.1675], ["Ga", 0.1667, 0.1667, 0.1675], ["Ga", 0.3333, 0.5, 0.1675], ["Ga", 0.5, 0.8333, 0.1675], ["Ga", 0.5, 0.3333, 0.1675], ["Ga", 0.6667, 0.6667, 0.1675], ["Ga", 0.8333, 1.0, 0.1675], ["Ga", 0.6667, 0.1667, 0.1675], ["Ga", 0.8333, 0.5, 0.1675], ["Ga", 0.0, 0.8333, 0.1675], ["Ga", 1.0, 0.3333, 0.1675], ["N", 0.0, 0.5, 0.1812], ["N", 0.1667, 0.8333, 0.1812], ["N", 0.0, 0.0, 0.1812], ["N", 0.1667, 0.3333, 0.1812], ["N", 0.3333, 0.6667, 0.1812], ["N", 0.3333, 0.1667, 0.1812], ["N", 0.5, 0.5, 0.1812], ["N", 0.6667, 0.8333, 0.1812], ["N", 0.5, 0.0, 0.1812], ["N", 0.6667, 0.3333, 0.1812], ["N", 0.8333, 0.6667, 0.1812], ["N", 0.8333, 0.1667, 0.1812], ["Ga", 0.0, 0.5, 0.2233], ["Ga", 0.1667, 0.8333, 0.2233], ["Ga", 0.0, 0.0, 0.2233], ["Ga", 0.1667, 0.3333, 0.2233], ["Ga", 0.3333, 0.6667, 0.2233], ["Ga", 0.3333, 0.1667, 0.2233], ["Ga", 0.5, 0.5, 0.2233], ["Ga", 0.6667, 0.8333, 0.2233], ["Ga", 0.5, 0.0, 0.2233], ["Ga", 0.6667, 0.3333, 0.2233], ["Ga", 0.8333, 0.6667, 0.2233], ["Ga", 0.8333, 0.1667, 0.2233], ["N", 0.1667, 0.6667, 0.2371], ["N", 0.3333, 1.0, 0.2371], ["N", 0.1667, 0.1667, 0.2371], ["N", 0.3333, 0.5, 0.2371], ["N", 0.5, 0.8333, 0.2371], ["N", 0.5, 0.3333, 0.2371], ["N", 0.6667, 0.6667, 0.2371], ["N", 0.8333, 1.0, 0.2371], ["N", 0.6667, 0.1667, 0.2371], ["N", 0.8333, 0.5, 0.2371], ["N", 0.0, 0.8333, 0.2371], ["N", 1.0, 0.3333, 0.2371], ["H", 0.3333, 1.0, 0.259], ["H", 0.1667, 0.1667, 0.259], ["H", 0.3333, 0.5, 0.259], ["H", 0.5, 0.8333, 0.259], ["H", 0.6667, 0.6667, 0.259], ["H", 0.6667, 0.1667, 0.259], ["H", 0.8333, 0.5, 0.259], ["H", 0.0, 0.8333, 0.259], ["H", 1.0, 0.3333, 0.259], ["O", 0.5361, 0.7438, 0.8321], ["O", 0.7458, 0.5526, 0.8117], ["La", 0.5593, 0.5855, 0.7418], ["La", 0.7311, 0.7819, 0.6697], ["O", 0.1829, 0.9952, 0.7311], ["La", 0.8108, 0.316, 0.928], ["O", 0.3353, 0.1841, 0.9611], ["O", 0.0003, 0.759, 0.766], ["O", 0.6981, 0.7715, 0.7748], ["O", 0.2412, 0.7691, 0.7099], ["O", 0.5156, 0.6183, 0.6358], ["La", 0.8326, 0.5256, 0.6749], ["O", 0.8135, 0.1402, 0.9597], ["O", 0.9545, 0.9843, 0.6428], ["La", 0.2602, 0.7201, 0.6622], ["O", 0.6603, 0.9255, 0.9107], ["O", 0.6697, 0.8303, 0.7141], ["O", 0.7603, 0.0895, 0.7481], ["O", 0.5169, 0.3249, 0.8523], ["O", 0.5238, 0.1602, 0.9163], ["La", 0.3578, 0.7003, 0.7996], ["Hf", 0.5125, 0.3195, 0.9357], ["O", 0.4482, 0.9304, 0.8717], ["La", 0.9552, 0.9376, 0.8681], ["La", 0.1443, 0.643, 0.8611], ["O", 0.94, 0.4966, 0.8399], ["O", 0.8968, 0.8483, 0.822], ["O", 0.1761, 0.0533, 0.8445], ["Hf", 0.5817, 0.8632, 0.8685], ["O", 0.9932, 0.4567, 0.9007], ["La", 0.4198, 0.8981, 0.9281], ["O", 0.1754, 0.748, 0.8134], ["O", 0.1723, 0.0073, 0.9088], ["O", 0.4418, 0.6641, 0.8929], ["O", 0.0164, 0.5087, 0.6462], ["La", 0.532, 0.1555, 0.6702], ["La", 0.5251, 0.9106, 0.7367], ["O", 0.6246, 0.5594, 0.6927], ["O", 0.7594, 0.9998, 0.8501], ["O", 0.0141, 0.0138, 0.9606], ["La", 0.0369, 0.7714, 0.9263], ["O", 0.154, 0.8408, 0.645], ["La", 0.7571, 0.0775, 0.8003], ["Hf", 0.3666, 0.1961, 0.7373], ["O", 0.852, 0.831, 0.9164], ["O", 0.5239, 0.4903, 0.96], ["La", 0.895, 0.9782, 0.7395], ["O", 0.9426, 0.7942, 0.6991], ["La", 0.6158, 0.6627, 0.9228], ["La", 0.1903, 0.5171, 0.9287], ["La", 0.7755, 0.5204, 0.8651], ["O", 0.6793, 0.6686, 0.8632], ["La", 0.955, 0.2492, 0.6684], ["La", 0.3932, 0.4196, 0.6688], ["La", 0.2075, 0.3198, 0.789], ["O", 0.2455, 0.5115, 0.8373], ["La", 0.9582, 0.5476, 0.7935], ["O", 0.2196, 0.7346, 0.9101], ["Hf", 0.0684, 0.7747, 0.7266], ["O", 0.6526, 0.3539, 0.6431], ["O", 0.289, 0.5448, 0.6852], ["O", 0.7717, 0.2926, 0.6903], ["O", 0.8158, 0.6669, 0.6412], ["O", 0.366, 0.6897, 0.9587], ["O", 0.3632, 0.2236, 0.695], ["O", 0.2229, 0.8646, 0.9608], ["O", 0.9711, 0.553, 0.7247], ["O", 0.7017, 0.8286, 0.9627], ["Hf", 0.1745, 0.1631, 0.9323], ["O", 0.1696, 0.3254, 0.9582], ["O", 0.7747, 0.1241, 0.6409], ["O", 0.4583, 0.9405, 0.6436], ["O", 0.5257, 0.9364, 0.7855], ["O", 0.9988, 0.1328, 0.9109], ["O", 0.3094, 0.36, 0.7422], ["O", 0.4729, 0.4973, 0.8041], ["O", 0.3417, 0.1687, 0.6422], ["O", 0.3975, 0.6704, 0.7502], ["O", 0.6574, 0.3157, 0.9636], ["La", 0.1228, 0.9452, 0.7991], ["La", 0.1366, 0.0293, 0.6739], ["O", 0.683, 0.4728, 0.9144], ["O", 0.3198, 0.1686, 0.782], ["O", 0.9996, 0.1143, 0.6998], ["La", 0.7379, 0.2915, 0.7391], ["Hf", 0.838, 0.9916, 0.9356], ["Hf", 0.6984, 0.7057, 0.8146], ["O", 0.9973, 0.5015, 0.9589], ["O", 0.1276, 0.4764, 0.7768], ["O", 0.5679, 0.364, 0.7504], ["O", 0.5034, 0.1162, 0.7246], ["La", 0.3663, 0.1092, 0.8738], ["O", 0.0019, 0.1064, 0.783], ["O", 0.9882, 0.7318, 0.8778], ["O", 0.7512, 0.2883, 0.7905], ["La", 0.4204, 0.495, 0.8566], ["La", 0.5528, 0.3262, 0.802], ["La", 0.1866, 0.5235, 0.7288], ["O", 0.3501, 0.3042, 0.9088], ["O", 0.169, 0.3164, 0.643]]}, "definitions": "The barrier for holes is the channel's valence edge less the insulator's, and that for electrons is the insulator's conduction edge less the channel's. By our own rule, the glass's valence edge passes over one filled level for every 20 anions, which in oxides usually puts it 0.2 to 0.7 eV under the highest, and with nitrogen can put it further. Its conduction edge passes over up to as many empty levels that are spread over fewer than ten atoms.", "run_times": ["r²SCAN and HSE06 on the channel's crystal (4 atoms): 11 s on 16 vCPUs (Intel Xeon).", "melt, quench and vibrations of the glass with PET-MAD, 6 runs (91 atoms): 1,328 to 1,493 s each on 4 vCPUs (AMD EPYC).", "r²SCAN relaxation of the glass in the DFT code, 6 runs (91 atoms): 168 to 348 s each on 16 vCPUs (AMD EPYC, Intel Xeon).", "levels of the glass in the DFT code, once with HSE06 and twice with dielectric-dependent PBE0, 6 runs (91 atoms): 283 to 843 s each on 16 vCPUs (AMD EPYC, Intel Xeon).", "melt and quench of the insulator on the channel with PET-MAD, 10 runs (268 atoms): 1,113 to 5,757 s each on 16 vCPUs (AMD EPYC).", "r²SCAN relaxation of the stack in the DFT code, 10 runs (358 atoms): 402 to 1,560 s each on 16 vCPUs (Intel Xeon)."]}